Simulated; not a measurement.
{"formula": "TiAl2", "space_group": "I4_1/amd", "property": "surface energy and work function", "of": {"face": "(0 0 1)", "termination": "Al, with Ti at 0.20 Å beneath it as cut"}, "method": {"name": "r²SCAN on a slab", "program": "dft", "known_error": "In our r²SCAN tests, work functions were 0.2 eV too low on average and up to 0.7 (37 faces of 16 crystals), and five elements' mean surface energies within 21% of measurement; compounds' are untested."}, "notes": ["The surface stress is rough: in our test on one face of a metal, it went from 0.8 to 1.9 N/m with the mesh and the thickness.", "The cut breaks 25.6 Ti–Al (2.86 Å), 12.8 Al–Al (2.72 Å) and 12.8 Ti–Ti (3.01 Å) bonds per nm², for the two new faces together.", "The slab is bare and stoichiometric. A learned potential (PET-OMat) chose its cut and starting positions, from which r²SCAN relaxed it. A reconstruction may have been missed, and no other thickness was tried."], "values": {"surface_energy_J_per_m2": 1.72, "work_function_eV": 4.32, "tensile_surface_stress_averaged_over_directions_N_per_m": 2.2, "outer_atoms_move_out_from_slab_middle_A": {"Al": 0.02}}, "structure": {"origin_choice": 2, "cell": {"a": 3.95, "c": 24.164}, "sites": [["Ti", "8e", 0, 0.25, 0.297], ["Al", "8e", 0, 0.25, 0.125], ["Al", "8e", 0, 0.25, 0.7887]], "relaxed_in": "r²SCAN", "starting_structure": "a calculated one from the Materials Project", "slab": {"atoms": 12, "thickness_A": 12.1, "surface_cell": {"a": 3.95, "b": 3.95, "gamma": 90.0}}}, "ground_state": {"method": "r²SCAN", "program": "dft", "energy_above_hull_meV_per_atom": 0, "magnetic_order": "none"}, "run_times": {"this_property": ["The learned potential PET-OMat, screening and relaxations of candidate slabs, 3 runs (at most 112 atoms): from 17 s (1 face) to 2.6 min (14 faces) on 16 vCPUs, summing to 3.6 min.", "r²SCAN relaxation in a fixed cell, 3 runs (cell with vacuum, 4 steps): from 19 s (12 atoms, 100 k-points) to 98 s (60 atoms, 21 k-points) on 16 vCPUs (AMD EPYC), summing to 3.2 min.", "r²SCAN single point, 5 runs: from 10 s (12 atoms, 1,176 k-points) to 1.9 min (60 atoms, 40 k-points, cell with vacuum) on 16 vCPUs, summing to 4.7 min.", "r²SCAN single point (12 atoms, 196 k-points, cell with vacuum): 34 s on 4 vCPUs (Intel Xeon).", "Together these used 3.1 vCPU-hours.", "These runs were for 3 cuts of its faces together."]}}